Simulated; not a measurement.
{"formula": "Mo3Pd2N", "space_group": "P4_132", "property": "dilute substitutional solute", "of": {"solute": "Cu"}, "method": {"name": "r²SCAN supercell, relaxed in a fixed cell and corrected for its strain", "program": "dft", "known_error": "In pure non-magnetic metals, plain r²SCAN missed 22 measured heats of solution by 0.13 eV on average and up to 0.5, 32 changes of volume by 0.6 Å³ and up to 3.8, with transition metals' the worst, and 18 bindings with a vacancy by 0.07 eV and up to 0.2, and all three heats at saturation were 0.3 to 0.7 eV too high; no compound was checked."}, "notes": ["One atom of Cu took the place of one of Pd or Mo or N in a supercell of 48 atoms that repeats every 9.6 Å, and the atoms were relaxed in the fixed cell. Each of three unlike sites was calculated."], "structure": {"cell": {"a": 6.823}, "sites": [["Mo", "12d", 0.125, 0.2019, 0.4519], ["Pd", "8c", 0.0601, 0.0601, 0.0601], ["N", "4a", 0.375, 0.375, 0.375]], "relaxed_in": "r²SCAN", "starting_structure": "a measured one from the Crystallography Open Database"}, "values": {"replaces": "Pd", "heat_of_solution_from_its_element_eV": -0.16, "chemical_potential_of_the_replaced_atom_for_that_heat_from_its_element_eV": -0.17, "heat_of_solution_at_saturation_eV": -0.08, "change_of_volume_Å3_per_solute_atom": -2.5}, "ground_state": {"method": "r²SCAN", "program": "dft", "energy_above_hull_meV_per_atom": 0, "magnetic_order": "none"}, "notes_on_the_results": {"notes": ["Its heat of solution on Pd is −0.16 eV, counted from fcc Cu (space group Fm-3m), so dissolving it gives off heat. That is for the growth of the host that favours the solute most, with a chemical potential, counted from the element at 0 K, of −0.17 eV for Pd, in equilibrium with elemental Mo and solid Mo₅N₆ (structure by analogy). The heat would be 1.44 eV on Mo and 3.90 eV on N, in the growth that favours each. So those differences needn't be site preferences. The Cu prefers the site of Pd to that of Mo by 1.68 eV where the host is grown poorest in Pd, the site of Pd to that of Mo by 1.51 eV where it is poorest in Mo, and the site of Pd to that of Mo by 1.63 eV where it is poorest in N. At saturation the heat on Pd is −0.08 eV, with chemical potentials, counted from the elements at 0 K, of −0.08 eV for Cu and −0.17 eV for Pd, in equilibrium with elemental Mo, solid Mo₅N₆ (structure by analogy) and solid Pd₃Cu₄ from Alexandria. That heat depends on how stable solid Mo₅N₆ and solid Pd₃Cu₄ really are, for which only a predicted structure was used. With little or no cost even then, it may dissolve far beyond the dilute limit, or form a compound that isn't listed.", "With the Cu on Pd, relaxing moves the nearest atoms: 3 Pd by 0.09 Å inwards; 9 Mo by 0.01 Å inwards on average. The Cu ends 0.03 Å off the site, and as nearest neighbours has 3 Pd at 2.48 Å and 9 Mo at 2.74 to 2.91 Å. By the cell's stress and the host's bulk modulus, each atom of Cu would shrink the crystal by 2.5 Å³, or 19% of a mean atom's volume. The Cu has next to no moment.", "On Mo the Cu would change the volume by −1.1 Å³, and has 2 N at 2.26 Å. On N it would change the volume by +13.2 Å³, and has 6 Mo at 2.37 Å.", "No site between the atoms was calculated. Each cell was relaxed again after the Cu had been pushed 0.3 Å off its place, so that no symmetry could hold it. That gained no more than 0.02 eV. A lower form may still have been missed. Zero-point motion and the entropy of vibrations are left out."]}, "run_times": {"this_property": ["Choice of a supercell: 2 s on 16 vCPUs (AMD EPYC).", "r²SCAN single point, 9 runs: from 16 s (24 atoms, 432 k-points) to 2.4 min (48 atoms, 6×6×6 k-mesh) on 16 vCPUs (AMD EPYC), summing to 7.3 min.", "r²SCAN relaxation in a fixed cell, 9 runs (48 atoms, 3×3×3 k-mesh): from 23 s (4 steps) to 74 s (6 steps) on 16 vCPUs (AMD EPYC), summing to 6.4 min.", "Together these used 3.7 vCPU-hours.", "Its runs, timed or not, include those on the perfect crystal, but not any shared ones behind its elements' energies and its competing phases."]}}